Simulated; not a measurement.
{"formula": "TbCd3", "space_group": "P6_3/mmc", "property": "electron–phonon coupling and superconductivity", "method": {"name": "Harmonic phonons and their coupling to the electrons by linear response in r²SCAN, without spin–orbit coupling, and then the isotropic Eliashberg equations, with an assumed μ* of 0.13, the conventional value (arXiv:cond-mat/9604124), which we take at the phonons' root mean square energy", "program": "our DFT code", "known_error": "In our tests on 39 superconductors it gave 0.3 to 5.5 times the measured transition temperature, and typically 1.3 times, on 20 its λ was typically 1.5 times the value inferred from experiment, and a few metals that hardly superconduct, or don't, got transitions of up to 12 K, but no crystal in those tests has 4f moments."}, "notes": ["The mesh of phonons stands for a supercell 13 Å wide. The electrons' smearing of 0.4 eV, with which the phonons were calculated, can hide a weak charge-density wave. For the sums over the Fermi surface, the phonons and their coupling were interpolated onto a much denser mesh.", "The 4f moments of Tb, which would break the pairs and could remove any transition, are left out.", "A transition temperature of zero means that none was found down to 0.1 K.", "Our own script gets the gap at 0 K, which is Δ and not 2Δ, from the isotropic transition by Mitrović's fit, the coherence length from that gap, and the penetration depth from λ and the plasma energy, as means over directions for a crystal without defects.", "The remaining notes are on the crystal's structure and ground state.", "Tb is calculated as trivalent, with its 4f electrons held in the core, so their moment and levels are left out. Its PAW file is pslibrary's, regenerated with an added f projector that was set by agreement with VASP."], "caution": "Some of these results are doubtful; see the notes after them.", "structure": {"cell": {"a": 6.595, "c": 4.922}, "sites": [["Tb", "2c", "1/3", "2/3", 0.25], ["Cd", "6h", 0.8388, 0.6776, 0.25]], "relaxed_in": "r²SCAN", "starting_structure": "a measured one from the Crystallography Open Database"}, "values": {"electron_phonon_coupling_lambda": 0.42, "lambda_by_the_element_that_moves": {"Tb": 0.11, "Cd": 0.31}, "three_lowest_branches_share_of_lambda_percent": 31, "most_strongly_coupled_share_of_the_zone_that_gives_half_of_lambda_percent": 45, "superconducting_temperature_without_4f_moments_K": 0.2, "superconducting_temperature_at_other_mu_star_without_4f_moments_K": {"0.10": 0.44, "0.16": 0}, "superconducting_temperature_anisotropic_without_4f_moments_K": 0.21, "superconducting_temperature_by_mcmillans_formula_without_4f_moments_K": 0.24, "superconducting_temperature_by_allen_and_dynes_formula_without_4f_moments_K": 0.24, "superconducting_gap_without_4f_moments_meV": 0.03, "london_penetration_depth_without_4f_moments_nm": 54, "coherence_length_without_4f_moments_nm": 2900, "sommerfeld_coefficient_with_phonon_enhancement_mJ_per_K2_per_mol_of_formula_units": 6.3, "states_of_both_spins_at_fermi_level_per_eV_per_atom": 0.47, "plasma_energy_eV": 4.3, "root_mean_square_fermi_speed_1e6_m_per_s": 0.59, "coupling_weighted_logarithmic_mean_phonon_energy_meV": 8.0, "coupling_weighted_root_mean_square_phonon_energy_meV": 10, "lambda_times_mean_square_phonon_energy_meV2": 42, "phonon_energy_below_which_half_of_lambda_lies_meV": 9.3, "highest_phonon_energy_meV": 18}, "ground_state": {"method": "r²SCAN", "program": "our DFT code", "energy_above_hull_meV_per_atom": 0, "magnetic_order_without_4f_moments": "none"}, "notes_on_the_results": {"notes": ["The anisotropic transition temperature is from equations that let the gap vary over the Fermi surface, and follow the density of states away from the Fermi level. At a quarter of that temperature, the middle 90% of the states at the Fermi level have gaps of 0.027 to 0.035 meV, a spread of 24% of their mean. With a transition under 1 K, that spread is unsure, and isn't among the values.", "With an eighth of the points on the mesh for the Fermi surface, λ comes out within 1%, and the transition within 0.1 K. The full mesh's density of states is within 3% of the converged one. The phonons' own mesh wasn't refined. At q = (0, 0, 0.5) and q = (0.5, 0, 0.5) in the reciprocal axes of the cell that is given, where a distortion would double the primitive cell, the phonons are merely interpolated, so an instability there could be missed."]}, "run_times": {"this_property": ["Our DFT code, r²SCAN single point, 2 runs (8 atoms): 6 s (80 k-points) and 13 s (640 k-points) on 4 vCPUs.", "Our DFT code, r²SCAN relaxation (8 atoms, 288 k-points, 4 steps): 29 s on 4 vCPUs (Intel Xeon Platinum 8124M).", "Our DFT code, r²SCAN DFPT electron–phonon coupling with its ground state, Boltzmann resistivity and Eliashberg equations (8 atoms, 324 k-points, 12-point q-mesh, 2,592-point fine k- and q-mesh): 7.0 min on 60 vCPUs (AMD EPYC).", "Together these used 7.0 vCPU-hours."]}}